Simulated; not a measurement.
{"formula": "La4CoCu2", "space_group": "C2/m", "property": "electric field gradients and quadrupole couplings", "method": {"name": "r²SCAN", "program": "dft", "known_error": "These runs use the DFT code's usual PAW data, as the ground state did."}, "notes": ["The gradients are for atoms at rest. Vzz is the tensor's principal value of largest size. A coupling is the size of eQVzz/h, for the isotope's tabulated quadrupole moment Q (Stone, IAEA, INDC(NDS)-0833, 2021). A site's number counts its element's sites in the structure's order.", "The gradients are those of the magnetic state, whose order, uneven filling of the orbitals or slight distortion can give a site a gradient or an asymmetry that the structure's symmetry forbids. Where it makes a site's atoms differ, the largest is given. An NQR line leaves out the hyperfine field of that order, which would split it.", "The remaining notes are on the crystal's structure and ground state.", "r²SCAN puts the magnetic metals Cr, Fe and Co too low in energy beside many of their compounds, so one that has been made can seem unstable, most of all where that element is among its competing phases.", "r²SCAN can give a metal moments that are too large, or that the real one lacks, and can choose the wrong order."], "caution": "Some of these results are doubtful; see the notes after them.", "values": {"sites": {"La1": {"Vzz_1e21_V_per_m2": 8.75, "asymmetry": 0.13, "isotope": "139La", "quadrupole_coupling_size_MHz": 43.6, "highest_NQR_line_MHz": 9.32}, "La2": {"Vzz_1e21_V_per_m2": 11.1, "asymmetry": 0.53, "isotope": "139La", "quadrupole_coupling_size_MHz": 55.1, "highest_NQR_line_MHz": 11.5}, "Co": {"Vzz_1e21_V_per_m2": 8.03, "asymmetry": 0.07, "isotope": "59Co", "quadrupole_coupling_size_MHz": 81.6, "highest_NQR_line_MHz": 17.5}, "Cu": {"Vzz_1e21_V_per_m2": 5.09, "asymmetry": 0.78, "Vzz_axis": "at 85° to its shortest bond (to Cu)", "isotope": "63Cu", "quadrupole_coupling_size_MHz": 27.1, "highest_NQR_line_MHz": 14.8}}}, "structure": {"cell": {"a": 14.185, "b": 4.399, "c": 6.255, "beta": 101.58}, "sites": [["La", "4i", 0.1494, 0, 0.8114], ["La", "4i", 0.4175, 0, 0.73], ["Co", "2a", 0, 0, 0], ["Cu", "4i", 0.237, 0, 0.388]], "relaxed_in": "r²SCAN", "starting_structure": "a calculated one from the Alexandria database"}, "ground_state": {"method": "r²SCAN", "program": "dft", "energy_above_hull_meV_per_atom": 86, "magnetic_order": "ferromagnetic", "kind_of_order_is_decided_in_this_method": false}, "notes_on_the_results": {"notes": ["At La1, La2 and Co, a coarser mesh of k-points may change the gradient by up to a quarter, or by 0.04 × 10²¹ V/m² where it is small."]}, "run_times": {"this_property": ["r²SCAN single point with electric field gradients (7 atoms, 2,304 k-points, spin-polarised): 13 min on 16 vCPUs (Intel Xeon).", "r²SCAN single point with electric field gradients on a coarser k-mesh as a check (7 atoms, 1,080 k-points, spin-polarised): 4.8 min on 16 vCPUs (Intel Xeon).", "Together these used 4.8 vCPU-hours."]}}